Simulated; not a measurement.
{"formula": "Tm2MgSe4", "space_group": "Fd-3m", "property": "surface energy and band edges", "of": {"face": "(1 1 1)", "termination": "half a plane of Tm, with Mg at 0.83 Å beneath it as cut"}, "method": {"name": "r²SCAN+rVV10 on a slab, with HSE06 for the band edges that are marked so", "program": "our DFT code", "known_error": "In our tests on ten faces, ionisation energies were on average 0.4 eV off in HSE06 and 0.8 in r²SCAN, and up to 1.1 and 1.7 too low (MgO), and seven faces' affinities 0.3 and 0.4 eV off on average, and up to 0.9 and 1.2; the surface energy is untested."}, "notes": ["The band edges are the crystal's own, and leave out the face's states in the gap.", "The cut leaves half of one plane on each side, and a face that ends in a whole plane can have very different values.", "The cut breaks 5.3 Tm–Se (2.81 Å) and 3.5 Mg–Se (2.58 Å) bonds per nm², for the two new faces together.", "The band edges leave out the 4f levels of Tm, which may really lie in the gap and set the ionisation energy or the affinity.", "The slab is bare and stoichiometric. A learned potential (PET-OMat) chose its cut and starting positions, from which r²SCAN+rVV10 relaxed it, with its middle held. A reconstruction may have been missed.", "The remaining notes are on the crystal's structure and ground state.", "Tm is calculated as trivalent, with its 4f electrons held in the core, so their moment and levels are left out. Its PAW file is pslibrary's, regenerated with an added f projector that was set by agreement with VASP.", "Tm's empty 4f level may really lie below the conduction band, and narrow the gap.", "The gap in r²SCAN+rVV10 is typically 20 to 30% too narrow, by our tests."], "caution": "Some of these results are doubtful; see the notes after them.", "structure": {"origin_choice": 2, "cell": {"a": 11.449}, "sites": [["Tm", "16c", 0, 0, 0], ["Mg", "8b", 0.375, 0.375, 0.375], ["Se", "32e", 0.2449, 0.2449, 0.2449]], "relaxed_in": "r²SCAN+rVV10", "starting_structure": "a calculated one from the Materials Project", "slab": {"atoms": 84, "thickness_A": 19.8, "surface_cell": {"a": 8.1, "b": 14.02, "gamma": 90.0}}}, "values": {"surface_energy_J_per_m2": 0.89, "ionisation_energy_eV": 5.25, "electron_affinity_eV": 3.41, "ionisation_energy_hse06_eV": 5.49, "electron_affinity_hse06_eV": 3.26, "gap_at_face_eV": 1.4, "filled_surface_states_above_valence_top_eV": 0.44, "tensile_surface_stress_averaged_over_directions_N_per_m": 0.2, "outer_atoms_move_out_from_slab_middle_A": {"Tm": -0.42}}, "ground_state": {"method": "r²SCAN+rVV10", "program": "our DFT code", "energy_above_hull_meV_per_atom": 1, "magnetic_order_without_4f_moments": "none"}, "notes_on_the_results": {"notes": ["Relaxing moves Mg atoms by up to 1.7 Å, so the values are of a face that has rearranged, and may no longer end as it was cut.", "The surface stress isn't converged with thickness: a thinner slab gives 0.4 N/m.", "The remaining notes are on the crystal's structure and ground state.", "Learned potentials relaxed some other structures of this formula and put them higher, and DFT didn't calculate them, so one may still be lower."]}, "run_times": {"this_property": ["The learned potential PET-OMat, first guess at the structure, which DFT may not use (14 atoms): 7 s on 4 vCPUs (Intel Xeon).", "The learned potential PET-OMat, screening and relaxations of candidate slabs, 3 runs (at most 128 atoms): from 66 s (1 face) to 3.9 min (8 faces) on 16 vCPUs (AMD EPYC), summing to 6.5 min.", "Our DFT code, r²SCAN+rVV10 single point, 17 runs: from 16 s (42 atoms, 4 k-points, cell with vacuum) to 9.2 min (70 atoms, 35 k-points, cell with vacuum) on 16 vCPUs (Intel Xeon), summing to 42 min.", "Our DFT code, r²SCAN+rVV10 single point, 3 runs: from 13 s (14 atoms, 36 k-points) to 59 s (28 atoms, 24 k-points) on 4 vCPUs (Intel Xeon), summing to 1.9 min.", "Our DFT code, r²SCAN+rVV10 relaxation in a fixed cell, 6 runs (cell with vacuum): from 37 s (42 atoms, 4 k-points, 6 steps) to 3.9 min (84 atoms, 4 k-points, 9 steps) on 16 vCPUs (Intel Xeon), summing to 11 min.", "Our DFT code, r²SCAN+rVV10 single point with band energies, 3 runs (6 k-points, cell with vacuum): from 2.1 min (70 atoms, bands at 14 k-points) to 6.4 min (84 atoms, bands at 17 k-points) on 16 vCPUs (Intel Xeon), summing to 12 min.", "Our DFT code, r²SCAN+rVV10 single point with band energies (14 atoms, 3×3×3 k-mesh, bands at 1 k-point): 8 s on 4 vCPUs (Intel Xeon).", "Our DFT code, HSE06 single point, 3 runs: from 20 s (14 atoms, 3×3×3 k-mesh) to 1.8 h (42 atoms, 4 k-points, cell with vacuum) on 16 vCPUs (Intel Xeon), summing to 2.8 h.", "Our DFT code, HSE06 single point (56 atoms, 2 k-points, cell with vacuum): 28 min on 32 vCPUs (Intel Xeon).", "Together these used 78 vCPU-hours.", "These runs were for 5 cuts of its faces together."]}}